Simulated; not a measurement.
{"formula": "LuAu2", "space_group": "I4/mmm", "property": "relaxed structure and ground state", "method": {"name": "PBEsol", "program": "dft", "in_general": "The crystal is relaxed with density functional theory in a plane-wave PAW code, using PBEsol, a GGA functional, with spin. DFT starts from a learned potential's guess (PET-MAD or PET-OMat) where that lies near the starting structure, and from the starting structure too where the guess goes far. A few collinear magnetic orders are tried wherever a moment survives, and the relaxation keeps the starting symmetry unless such an order lowers it. All this is at 0 K, for perfectly ordered crystals, without zero-point energy, spin–orbit coupling, a Hubbard U or long-range dispersion forces."}, "values": {"volume_Å3_per_atom": 19.27, "density_g_per_cm3": 16.34, "formation_energy_eV_per_atom": -0.872, "band_gap_eV": 0.0, "magnetic_order": "none"}, "structure": {"cell": {"a": 3.616, "c": 8.843}, "sites": [["Lu", "2a", 0, 0, 0], ["Au", "4e", 0, 0, 0.3348]], "relaxed_in": "PBEsol", "starting_structure": "a calculated one from the Materials Project", "before_relaxation": {"space_group": "I4/mmm", "cell": {"a": 3.645, "c": 8.897}, "sites": [["Lu", "2a", 0, 0, 0], ["Au", "4e", 0, 0, 0.3361]]}}, "notes_on_the_results": {"notes": ["Relaxed LuAu₂: space group I4/mmm, 3 atoms in the primitive cell, 19.27 Å³ per atom, 16.34 g/cm³", "Neighbours: Lu has 10 Au (8 at 2.94 and 2 at 2.96 Å) and 4 Lu at 3.62 Å. Au has 5 Au (1 at 2.92 and 4 at 2.96 Å) and 5 Lu (4 at 2.94 and 1 at 2.96 Å).", "Formation energy: −0.872 eV per atom, from hcp Lu (space group P6_3/mmc) and fcc Au (space group Fm-3m).", "Magnetism: no moments. No lower state came from starting with parallel spins.", "Band gap (PBEsol): none, so it is a metal. The density of states at the Fermi level, averaged over about 0.1 eV, is 0.32 per eV per atom."]}, "run_times": {"this_calculation": ["PBEsol single point, 4 runs (3 atoms): from 4 s (147 k-points, spin-polarised) to 7 s (576 k-points, spin-polarised, light settings) on 4 vCPUs (Intel Xeon), summing to 21 s.", "PBEsol relaxation, 2 runs (3 atoms, 5 steps): 7 s (600 k-points) and 24 s (3,888 k-points) on 4 vCPUs (Intel Xeon).", "PBEsol single point with band energies (3 atoms, 864 k-points, bands at 336 k-points): 13 s on 4 vCPUs (Intel Xeon).", "Together these used 4.3 vCPU-minutes."]}}